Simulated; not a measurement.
{"formula": "Cu2BeSnS4", "space_group": "I-42m", "property": "large polarons", "method": {"name": "r²SCAN, by Fröhlich's model and Feynman's solution of it, from the band masses, the Born charges and the vibrations at Γ", "program": "dft", "known_error": "In our tests on six simple semiconductors and halides, the electrons' coupling lay within 20% of the value that follows from measurements in five (listed by Devreese, arXiv:cond-mat/0004497) and was half of it in CuCl (whose measured phonon we took from memory), and holes, edges of d or f bands and compounds of Pb, Bi or Po weren't tested."}, "notes": ["Spin–orbit coupling is left out. Where the edge is made of the p, d or f levels of Sn, it can change a mass severalfold, and the other values change with the mass.", "Masses are in electron masses, at the polar phonons' energy from each band edge, and α is the Fröhlich coupling. The model leaves out short-range forces, which can trap a carrier whatever its α.", "The remaining notes are on the crystal's structure and ground state.", "The ground state's two gaps alone don't show whether spin–orbit coupling has inverted the bands.", "r²SCAN puts Cu's and Ag's filled d levels too high, so such a compound's gap is typically 0.6 to 1.1 eV too narrow, and can close."], "caution": "Some of these results are doubtful; see the notes after them.", "values": {"electron_frohlich_coupling": 0.184, "electron_polaron_binding_meV": 7.6, "electron_polaron_mass_m_e": 0.18, "hole_frohlich_coupling": 0.354, "hole_polaron_binding_meV": 15, "hole_polaron_mass_m_e": 0.72, "mean_longitudinal_polar_phonon_meV": 42}, "structure": {"cell": {"a": 5.23, "c": 10.712}, "sites": [["Cu", "4d", 0, 0.5, 0.25], ["Be", "2a", 0, 0, 0], ["Sn", "2b", 0, 0, 0.5], ["S", "8i", 0.2243, 0.2243, 0.1255]], "relaxed_in": "r²SCAN", "starting_structure": "a calculated one, made by putting other elements into a structure from the Materials Project or the Crystallography Open Database and relaxing it with the learned potential PET-OMat"}, "ground_state": {"method": "r²SCAN", "program": "dft", "energy_above_hull_meV_per_atom": 26, "magnetic_order": "none"}, "notes_on_the_results": {"notes": ["ε∞ is 8.93 and ε₀ is 11.4, and 1/ε∞ − 1/ε₀, as a mean over directions, is 0.0239. The longitudinal polar modes that screen most lie between 28 and 68 meV.", "Electrons, at Γ: the conductivity mass is 0.17, and α uses ⟨√m⟩² = 0.18. Summed over the polar modes, α is 0.18, and with a mean phonon of 41 meV the length √(ħ/2mω) is 22.7 Å. The polaron is bound by 7.6 meV, and its mass is 0.18.", "Holes, at Γ: the conductivity mass is 0.67, and α uses ⟨√m⟩² = 0.64, over 2 bands. Summed over the polar modes, α is 0.35, and with a mean phonon of 42 meV the length √(ħ/2mω) is 12.0 Å. The polaron is bound by 14.8 meV, and its mass is 0.72. With the band's anisotropy, the coupling is taken to add to the polaron's mass as α = 0.39 would in a round band. By direction and band, the masses run from about 0.14 to 3.7 or more, so one mass stands for them only roughly.", "With so narrow a calculated gap, ε∞ and a light band's mass can be far off, and the polarons' values with them.", "Spin–orbit coupling may invert the bands, and these values, which leave it out, could then be far off."]}, "run_times": {"this_property": ["r²SCAN DFPT Γ-point phonons, permittivity and Born charges with their ground state (8 atoms, 245 k-points, 245-point k-mesh for the density and further k-points of its own for the field's response): 48 s on 16 vCPUs (AMD EPYC).", "r²SCAN single point with band energies, 2 runs (8 atoms, 147 k-points): 8 s (bands at 4 k-points) and 12 s (bands at 49 k-points) on 4 vCPUs (AMD EPYC).", "Together these used 14 vCPU-minutes."]}}